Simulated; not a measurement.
{"formula": "RbGdF4", "space_group": "P4/mmm", "property": "magnetocrystalline anisotropy and orbital moments", "method": {"name": "r²SCAN with spin–orbit coupling, in the projected form, by second variation, and then self-consistently", "program": "dft", "known_error": "On insulators of Gd and Eu in our tests, the results that passed our checks missed the measured anisotropy by up to 0.4 meV for each such atom. r²SCAN has no unique form for spins that can tilt. On 60 random magnets with small cells, in the DFT code but with older PAW data and coarser k-meshes, the spin–orbit part in its multicollinear form, which we trust less, differed from the projected form's by a median of 21%, and had the other sign for 6."}, "notes": ["These values belong to the calculated collinear order, which may well not be the real one, and another order would have others.", "A half-filled f shell has next to no orbital moment, so its own anisotropy is small. In our tests on gadolinium and on compounds of it and of europium, the results that passed our checks missed the measured anisotropy by up to 0.4 meV for each such atom in insulators, in r²SCAN, and by up to 1.8 in metals, in PBEsol.", "The anisotropy is for 0 K, and includes the dipolar energy. We haven't tested the orbital moments against measurements.", "The remaining notes are on the crystal's structure and ground state.", "The gap of a halide in r²SCAN is typically 25 to 35% too narrow, by our tests.", "r²SCAN can choose the wrong magnetic order, or give one to a crystal that really has none."], "caution": "Some of these results are doubtful; see the notes after them.", "structure": {"cell": {"a": 3.917, "c": 6.551}, "sites": [["Rb", "1a", 0, 0, 0], ["Gd", "1d", 0.5, 0.5, 0.5], ["F", "4i", 0, 0.5, 0.3046]], "relaxed_in": "r²SCAN", "starting_structure": "a calculated one, made by putting other elements into a structure from the Materials Project or the Crystallography Open Database and relaxing it with the learned potential PET-OMat"}, "values": {"anisotropy_constant_MJ_per_m3": -0.16, "anisotropy_energy_meV_per_magnetic_atom": -0.1, "easy_plane_at_right_angles_to": "c", "direction_is_clear_of_the_known_error": false, "spin_magnetisation_T": 0.81, "orbital_moments_μB": {"spins along c": {"Gd": 0.015}, "spins along [110]": {"Gd": 0.015}}}, "ground_state": {"method": "r²SCAN", "program": "dft", "energy_above_hull_meV_per_atom": 28, "magnetic_order": "ferromagnetic", "kind_of_order_is_decided_in_this_method": false}, "notes_on_the_results": {"notes": ["Spin–orbit coupling is added to the collinear state by second variation, and then self-consistently. In r²SCAN the spin moments within atomic spheres are Gd 6.88 μB. Without spin–orbit coupling, and on a rough k-mesh, the gap is about 5.9 eV. With the coupling, the narrowest in the self-consistent runs is 5.62 eV.", "The spins come out lying in the plane at right angles to c. Along c they cost 0.101 meV per magnetic atom more, so K = −0.161 MJ/m³. K is less than semilocal functionals can miss by for half-filled f shells, so which direction is easier isn't settled.", "In meV per magnetic atom, the energy along [110] less that along c is made of +0.035 from spin–orbit coupling in second variation, −0.003 from making it self-consistent and −0.133 from the dipolar fields between the atoms (without a sample's shape). Half the change in each element's spin–orbit energy is Rb +0.000, Gd +0.016, F +0.006. That splits what two elements cause together equally between them, and would add up to the first part if second order were exact. Here the shares add up to +0.022, which is far from it, so they are at best a rough guide to which element causes the anisotropy.", "Orbital moments are means over a site's atoms, projected on orthogonalised (Löwdin) atomic orbitals, in second variation, and positive where parallel to the atom's spin.", "The anisotropy field 2|K|/M would be 0.50 T, but no field, magnetic hardness or energy product is given as a value, since K's sign isn't settled.", "The dipolar part is summed over the spin density of the run without spin–orbit coupling. It leaves out each atom's field on itself, taking an atom to be all the points that lie nearest to it. With touching spheres as the atoms, it would be −0.132 meV per magnetic atom, in place of −0.133.", "In its projected form, r²SCAN sees the spin density only along the direction that is being tested, so a tilt of the spins away from that direction has no exchange field.", "The finest k-mesh has 864 points, with a smearing of 0.05 eV. The directions are compared by their free energies at that smearing. The PAW data and the cutoff, of 627 eV, are the defaults of the DFT code.", "The remaining notes are on the crystal's structure and ground state.", "The crystal lies 28 meV per atom above another structure of this formula, one built by analogy with a form of RbNdF₄, in space group Pnma.", "The magnetic order is undecided, since the lowest states are too close to rank with confidence."]}, "run_times": {"this_property": ["r²SCAN single point (6 atoms, 108 k-points, spin-polarised): 15 s on 8 vCPUs (Intel Xeon).", "NumPy and SciPy, dipolar sum over the spin density: 5 s on 8 vCPUs (Intel Xeon).", "r²SCAN single point with force-theorem magnetic anisotropy, continued from the converged state (6 atoms, 108 k-points, 864-point k-mesh for the non-self-consistent bands, spin-polarised): 89 s on 8 vCPUs (Intel Xeon).", "r²SCAN+SOC single point, 2 runs (6 atoms, 864 k-points, non-collinear): 90 to 92 s each on 8 vCPUs (Intel Xeon).", "Together these used 39 vCPU-minutes."]}}